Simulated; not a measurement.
{"series": "Wet etching by HF, with 3 further water molecules: SiH–SiH₃, with SiH₃ or OSiH₃ on the centre", "what_changes": "the number of OSiH₃ groups on the centre", "about": "These values are gathered from the members' own records, and the series may have further members that aren't given here. A pair of members is compared in the methods that have both. The methods disagree on it if two put it in opposite orders, each by more than any stated margin, and it's otherwise too close to tell if one is within that margin. Signs are counted likewise. A percentage is null where the mean size is within the margin. Agreement between methods doesn't show that they're right.", "quantities": [{"quantity": "the free-energy barrier at 25 °C, in kJ/mol, as the largest rise from the separate reactants, their complex or an intermediate", "methods_and_checks": ["Each cluster is a free molecule, whose name gives the bond that breaks after a dash, or as atoms 1 and 2 of its SMILES, and one step's rate isn't a film's etch rate. The functionals' values are def2-TZVPD single points by PySCF 2.15.1, in SMD water unless another continuum is named, on B3LYP-D4's structures, which a learned potential proposed, and with B3LYP-D4's vibrations. Any CCSD(T) is Psi4 1.11's DLPNO, with MP2's correction to the basis limit and ωB97M-V's solvation. The separate reactants are the cluster alone, and the etchant with its waters, each at 1 mol/L but for water, which is pure. Every method's barrier is along the path whose top is the lowest found by ωB97M-V, though it may start from a minimum beside that path, and every method's highest free energy is on that same path, which needn't be the lowest by the other methods. These calculations missed their check against measurements. ωB97M-V's barriers are 13 kJ/mol (17%) off on average for molecules in water, and order 49 of 53 clearly different pairs rightly, but its differences are about as far off as the measured ones are large. Against films' etch rates it's 27 kJ/mol (30%) off for Si, Ge and their compounds, and 44 (54%) too low for metals' oxides. It orders only 24 of 35 clear pairs of films rightly, and wrongly makes nitride faster than silica in dilute HF, and Ge slower than Si in H₂O₂."], "members": [{"member": "SiH(SiH₃)₂–SiH₃", "note": "Direct.", "ωB97M-V": 119.2, "PBE0-D3(BJ)": 125.9, "r²SCAN-D4": 120.8, "LC-ωPBE-D3(BJ)": 132.0, "CCSD(T)": 135.5, "ωB97M-V in C-PCM": 129.0}, {"member": "SiH(OSiH₃)(SiH₃)–SiH₃", "note": "Associative.", "ωB97M-V": 86.4, "PBE0-D3(BJ)": 90.0, "r²SCAN-D4": 84.0, "LC-ωPBE-D3(BJ)": 100.1, "CCSD(T)": 104.8, "ωB97M-V in C-PCM": 99.0}, {"member": "SiH(OSiH₃)₂–SiH₃", "note": "Associative.", "ωB97M-V": 89.1, "PBE0-D3(BJ)": 90.9, "r²SCAN-D4": 83.9, "LC-ωPBE-D3(BJ)": 100.6, "ωB97M-V in C-PCM": 104.9}], "agreement": {"margin": 4.0, "all methods": {"on_each_member's_sign": {"agree": 3, "disagree": 0}, "on_each_pair's_order": {"agree": 2, "disagree": 0, "too_close_to_tell": 1}}, "PBE0-D3(BJ) against ωB97M-V": {"on_each_member's_sign": {"agree": 3, "disagree": 0}, "on_each_pair's_order": {"agree": 2, "disagree": 0, "too_close_to_tell": 1}, "mean_difference": 4.03, "mean_absolute_difference_as_percent_of_the_mean_size": 4.1, "mean_absolute_difference_in_changes_between_members_as_percent_of_their_mean_size": 14.9}, "r²SCAN-D4 against ωB97M-V": {"on_each_member's_sign": {"agree": 3, "disagree": 0}, "on_each_pair's_order": {"agree": 2, "disagree": 0, "too_close_to_tell": 1}, "mean_difference": -2.0, "mean_absolute_difference_as_percent_of_the_mean_size": 3.1, "mean_absolute_difference_in_changes_between_members_as_percent_of_their_mean_size": 20.7}, "LC-ωPBE-D3(BJ) against ωB97M-V": {"on_each_member's_sign": {"agree": 3, "disagree": 0}, "on_each_pair's_order": {"agree": 2, "disagree": 0, "too_close_to_tell": 1}, "mean_difference": 12.7, "mean_absolute_difference_as_percent_of_the_mean_size": 12.9, "mean_absolute_difference_in_changes_between_members_as_percent_of_their_mean_size": 6.7}, "ωB97M-V in C-PCM against ωB97M-V": {"on_each_member's_sign": {"agree": 3, "disagree": 0}, "on_each_pair's_order": {"agree": 2, "disagree": 0, "too_close_to_tell": 1}, "mean_difference": 12.7, "mean_absolute_difference_as_percent_of_the_mean_size": 13.0, "mean_absolute_difference_in_changes_between_members_as_percent_of_their_mean_size": 18.3}, "CCSD(T) against ωB97M-V": {"on_each_member's_sign": {"agree": 2, "disagree": 0}, "on_each_pair's_order": {"agree": 1, "disagree": 0}, "mean_difference": 17.3, "mean_absolute_difference_as_percent_of_the_mean_size": 16.9, "mean_absolute_difference_in_changes_between_members_as_percent_of_their_mean_size": 6.4}}}, {"quantity": "the path's highest free energy above the separate reactants at 25 °C, in kJ/mol", "methods_and_checks": ["Each cluster is a free molecule, whose name gives the bond that breaks after a dash, or as atoms 1 and 2 of its SMILES, and one step's rate isn't a film's etch rate. The functionals' values are def2-TZVPD single points by PySCF 2.15.1, in SMD water unless another continuum is named, on B3LYP-D4's structures, which a learned potential proposed, and with B3LYP-D4's vibrations. Any CCSD(T) is Psi4 1.11's DLPNO, with MP2's correction to the basis limit and ωB97M-V's solvation. The separate reactants are the cluster alone, and the etchant with its waters, each at 1 mol/L but for water, which is pure. Every method's barrier is along the path whose top is the lowest found by ωB97M-V, though it may start from a minimum beside that path, and every method's highest free energy is on that same path, which needn't be the lowest by the other methods. These calculations missed their check against measurements. ωB97M-V's barriers are 13 kJ/mol (17%) off on average for molecules in water, and order 49 of 53 clearly different pairs rightly, but its differences are about as far off as the measured ones are large. Against films' etch rates it's 27 kJ/mol (30%) off for Si, Ge and their compounds, and 44 (54%) too low for metals' oxides. It orders only 24 of 35 clear pairs of films rightly, and wrongly makes nitride faster than silica in dilute HF, and Ge slower than Si in H₂O₂."], "members": [{"member": "SiH(SiH₃)₂–SiH₃", "ωB97M-V": 119.2, "PBE0-D3(BJ)": 125.9, "r²SCAN-D4": 120.8, "LC-ωPBE-D3(BJ)": 132.0, "CCSD(T)": 135.5, "ωB97M-V in C-PCM": 129.0}, {"member": "SiH(OSiH₃)(SiH₃)–SiH₃", "ωB97M-V": 86.4, "PBE0-D3(BJ)": 90.0, "r²SCAN-D4": 84.0, "LC-ωPBE-D3(BJ)": 100.1, "CCSD(T)": 104.8, "ωB97M-V in C-PCM": 99.0}, {"member": "SiH(OSiH₃)₂–SiH₃", "ωB97M-V": 89.1, "PBE0-D3(BJ)": 90.9, "r²SCAN-D4": 83.9, "LC-ωPBE-D3(BJ)": 100.6, "ωB97M-V in C-PCM": 104.9}], "agreement": {"margin": 4.0, "all methods": {"on_each_member's_sign": {"agree": 3, "disagree": 0}, "on_each_pair's_order": {"agree": 2, "disagree": 0, "too_close_to_tell": 1}}, "PBE0-D3(BJ) against ωB97M-V": {"on_each_member's_sign": {"agree": 3, "disagree": 0}, "on_each_pair's_order": {"agree": 2, "disagree": 0, "too_close_to_tell": 1}, "mean_difference": 4.03, "mean_absolute_difference_as_percent_of_the_mean_size": 4.1, "mean_absolute_difference_in_changes_between_members_as_percent_of_their_mean_size": 14.9}, "r²SCAN-D4 against ωB97M-V": {"on_each_member's_sign": {"agree": 3, "disagree": 0}, "on_each_pair's_order": {"agree": 2, "disagree": 0, "too_close_to_tell": 1}, "mean_difference": -2.0, "mean_absolute_difference_as_percent_of_the_mean_size": 3.1, "mean_absolute_difference_in_changes_between_members_as_percent_of_their_mean_size": 20.7}, "LC-ωPBE-D3(BJ) against ωB97M-V": {"on_each_member's_sign": {"agree": 3, "disagree": 0}, "on_each_pair's_order": {"agree": 2, "disagree": 0, "too_close_to_tell": 1}, "mean_difference": 12.7, "mean_absolute_difference_as_percent_of_the_mean_size": 12.9, "mean_absolute_difference_in_changes_between_members_as_percent_of_their_mean_size": 6.7}, "ωB97M-V in C-PCM against ωB97M-V": {"on_each_member's_sign": {"agree": 3, "disagree": 0}, "on_each_pair's_order": {"agree": 2, "disagree": 0, "too_close_to_tell": 1}, "mean_difference": 12.7, "mean_absolute_difference_as_percent_of_the_mean_size": 13.0, "mean_absolute_difference_in_changes_between_members_as_percent_of_their_mean_size": 18.3}, "CCSD(T) against ωB97M-V": {"on_each_member's_sign": {"agree": 2, "disagree": 0}, "on_each_pair's_order": {"agree": 1, "disagree": 0}, "mean_difference": 17.3, "mean_absolute_difference_as_percent_of_the_mean_size": 16.9, "mean_absolute_difference_in_changes_between_members_as_percent_of_their_mean_size": 6.4}}}, {"quantity": "the free energy of the whole reaction with the neutral reagent, between separate molecules with no explicit water at 25 °C, in kJ/mol", "methods_and_checks": ["Each cluster is a free molecule, whose name gives the bond that breaks after a dash, or as atoms 1 and 2 of its SMILES, and one step's rate isn't a film's etch rate. The functionals' values are def2-TZVPD single points by PySCF 2.15.1, in SMD water unless another continuum is named, on B3LYP-D4's structures, which a learned potential proposed, and with B3LYP-D4's vibrations. Any CCSD(T) is Psi4 1.11's DLPNO, with MP2's correction to the basis limit and ωB97M-V's solvation. The separate reactants are the cluster alone, and the etchant with its waters, each at 1 mol/L but for water, which is pure.", "Against eight measured equilibria, ωB97M-V's net reactions are 28 kJ/mol (109%) too favourable for the four in which HF replaces a borate's OH, and 6 (47%) off on average for the rest.", "Against the NBS tables (Wagman et al., J. Phys. Chem. Ref. Data 11, Suppl. 2, 1982), ωB97M-V in SMD hydrates a lone HF 14 kJ/mol (43%) too weakly, and a water 4 kJ/mol (16%) too strongly, which by itself makes the side with HF too high."], "members": [{"member": "SiH(SiH₃)₂–SiH₃", "ωB97M-V": -92.4, "PBE0-D3(BJ)": -68.5, "r²SCAN-D4": -85.0, "LC-ωPBE-D3(BJ)": -76.4, "CCSD(T)": -84.6, "ωB97M-V in C-PCM": -93.7}, {"member": "SiH(OSiH₃)(SiH₃)–SiH₃", "ωB97M-V": -142.1, "PBE0-D3(BJ)": -117.6, "r²SCAN-D4": -135.6, "LC-ωPBE-D3(BJ)": -125.6, "CCSD(T)": -136.1, "ωB97M-V in C-PCM": -143.5}, {"member": "SiH(OSiH₃)₂–SiH₃", "ωB97M-V": -167.2, "PBE0-D3(BJ)": -143.8, "r²SCAN-D4": -162.8, "LC-ωPBE-D3(BJ)": -150.2, "CCSD(T)": -162.9, "ωB97M-V in C-PCM": -168.5}], "agreement": {"margin": 4.0, "all methods": {"on_each_member's_sign": {"agree": 3, "disagree": 0}, "on_each_pair's_order": {"agree": 3, "disagree": 0}}, "PBE0-D3(BJ) against ωB97M-V": {"on_each_member's_sign": {"agree": 3, "disagree": 0}, "on_each_pair's_order": {"agree": 3, "disagree": 0}, "mean_difference": 23.9, "mean_absolute_difference_as_percent_of_the_mean_size": 17.9, "mean_absolute_difference_in_changes_between_members_as_percent_of_their_mean_size": 1.5}, "r²SCAN-D4 against ωB97M-V": {"on_each_member's_sign": {"agree": 3, "disagree": 0}, "on_each_pair's_order": {"agree": 3, "disagree": 0}, "mean_difference": 6.1, "mean_absolute_difference_as_percent_of_the_mean_size": 4.6, "mean_absolute_difference_in_changes_between_members_as_percent_of_their_mean_size": 4.0}, "LC-ωPBE-D3(BJ) against ωB97M-V": {"on_each_member's_sign": {"agree": 3, "disagree": 0}, "on_each_pair's_order": {"agree": 3, "disagree": 0}, "mean_difference": 16.5, "mean_absolute_difference_as_percent_of_the_mean_size": 12.3, "mean_absolute_difference_in_changes_between_members_as_percent_of_their_mean_size": 1.3}, "CCSD(T) against ωB97M-V": {"on_each_member's_sign": {"agree": 3, "disagree": 0}, "on_each_pair's_order": {"agree": 3, "disagree": 0}, "mean_difference": 6.03, "mean_absolute_difference_as_percent_of_the_mean_size": 4.5, "mean_absolute_difference_in_changes_between_members_as_percent_of_their_mean_size": 4.7}, "ωB97M-V in C-PCM against ωB97M-V": {"on_each_member's_sign": {"agree": 3, "disagree": 0}, "on_each_pair's_order": {"agree": 3, "disagree": 0}, "mean_difference": -1.33, "mean_absolute_difference_as_percent_of_the_mean_size": 1.0, "mean_absolute_difference_in_changes_between_members_as_percent_of_their_mean_size": 0.1}}}]}